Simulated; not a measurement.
{"formula": "Cs3Pu2ZrTe6", "space_group": "C2/m", "property": "magnetic ordering temperature, exchange couplings and magnons", "method": {"name": "r²SCAN linear response, with a classical Monte Carlo", "program": "The DFT code and UppASD 6.0.2", "known_error": "On insulators it came within a fifth of the measured ordering temperature for 10 of 16 in our first test, but within a quarter for only 3 of 11 in a second, where it gave 0.5 to 5 times the measured one."}, "notes": ["These values belong to the calculated collinear order, which may well not be the real one, and another order would have others.", "The spins are turned slightly, with all the electrons free to relax, and the energy is mapped on E = −Σ J e·e over pairs of unit vectors, so a positive J favours parallel spins.", "The response is on a k-mesh of 40 points, with 252 empty bands and a smearing of 0.05 eV.", "The Curie–Weiss temperature is much rougher than an ordering temperature, and can have the wrong sign where couplings compete.", "The remaining notes are on the crystal's structure and ground state.", "A partly filled 5f shell has several states in r²SCAN, and a calculation can end in one that is up to 0.1 eV per atom above the lowest, with another gap and another ranking of the magnetic orders.", "r²SCAN+rVV10 can choose the wrong magnetic order, or give one to a crystal that really has none."], "caution": "Some of these results are doubtful; see the notes after them.", "values": {"neel_temperature_K": null}, "structure": {"cell": {"a": 7.762, "b": 13.575, "c": 9.242, "beta": 106.61}, "sites": [["Cs", "2a", 0, 0, 0], ["Cs", "4g", 0, 0.3256, 0], ["Pu", "4h", 0, 0.1642, 0.5], ["Zr", "2d", 0, 0.5, 0.5], ["Te", "4i", 0.2508, 0, 0.6954], ["Te", "8j", 0.2198, 0.3429, 0.69]], "relaxed_in": "r²SCAN+rVV10", "starting_structure": "a calculated one from the Alexandria database"}, "ground_state": {"method": "r²SCAN+rVV10", "program": "dft", "energy_above_hull_meV_per_atom": 17, "magnetic_order": "antiferromagnetic"}, "notes_on_the_results": {"notes": ["Because of the f moments of Pu, none of the figures below is given as a value.", "In this calculation it is an insulator, with a gap of 0.23 eV. That is judged on a k-mesh, between whose points so narrow a gap may close. Its spins are Pu 5.32 and Zr 0.33 μB, with what they induce around them. Spin–orbit coupling is left out, and the functional describes the f moments of Pu badly, so what follows may be far from the truth.", "The chief couplings in meV, each with the first atom's number of such neighbours and how their spins lie: Pu–Pu +1.1 (1 at 4.46 Å, opposed), +1.6 (2 at 4.53 Å, half opposed), +7.1 (1 at 8.95 Å, parallel), +0.3 (1 at 8.95 Å, parallel); Pu–Zr +24.9 (1 at 4.48 Å, parallel), +2.0 (1 at 4.48 Å, opposed), +1.9 (1 at 4.56 Å, parallel); Zr–Zr +0.03 (2 at 9.24 Å, parallel).", "All of one atom's couplings add up to: Pu +30.5, Zr +51.0 meV. In such a sum each counts as positive where it favours this order. The model fades them out between 7 and 14 Å, and each sum is of the faded ones, though the chief couplings are given whole. Pairs that the crystal's symmetry relates have different couplings in this order, which no Heisenberg model on a rigid lattice would give. One cause may be that the order strains the cell, so that the pairs' lengths differ from those listed by up to 0.13 Å. The couplings are therefore averaged, and then add up to: Pu +8.16, Zr +4.71 meV. In the model, parallel spins lie 18 meV per spin below this order, with the structure held.", "Cooled in UppASD, the model ends in another collinear order, 18 meV per spin below this order. That gain is 84.0% of the cooled state's energy. In that state the Pu–Zr pairs at 4.48 Å that are opposed in this order have a mean cosine of +1.00, and the Pu–Pu pairs at 4.53 Å that are opposed in this order have a mean cosine of +1.00. That is for the averaged couplings. With those that were calculated, a small turn lowers this order's energy markedly, so a canted state or another order may lie lower.", "In a classical Monte Carlo (UppASD) the cooled state orders at 66 K, against 173 K in mean field. That state isn't the collinear order that was calculated. Couplings from small turns may not hold so far from the calculated order, so they suggest only that turning some spins would lower it. In one direction its order has next to no stiffness, since its layers or chains are hardly coupled or since couplings cancel, and a lone layer or chain of such spins never quite orders. So the Monte Carlo's figure is only an estimate: the temperature at which the order spreads across the finite sample that was simulated, or across one of its layers. Whether and where the real crystal orders would depend on its anisotropy and on quantum fluctuations, which are left out. The Curie–Weiss temperature is +46 K for these classical spins.", "With the same couplings, quantum spins that all had one S would have mean-field and Curie–Weiss temperatures (S + 1)/S times as large as these classical ones. But the model's moments differ in size, and if the real spins do too, no such factor holds.", "The remaining notes are on the crystal's structure and ground state.", "The ground state's moments on plutonium are the spins alone, without the orbital moments that spin–orbit coupling brings. The real moments on plutonium, and their order, may be quite different, or they may vanish.", "In its magnetic order, a distortion strains the crystal by up to 1.1% and shifts atoms by up to 0.03 Å, which is averaged out in the structure that is given.", "The ground state's band edges weren't searched for again with spin–orbit coupling, so its gap with that may be too wide.", "In r²SCAN+rVV10, a gap as narrow as this crystal's is often half the real one, or less."]}, "run_times": {"this_property": ["r²SCAN single point (24 atoms, 18 k-points, spin-polarised, light settings): 2.2 min on 16 vCPUs (Intel Xeon).", "r²SCAN single point with exchange couplings (24 atoms, 40 k-points, spin-polarised): 21 min on 32 vCPUs (AMD EPYC).", "UppASD, classical Heisenberg Monte Carlo temperature scan with the model's ground state (6 spins and 234 couplings per cell, supercells of some thousands of spins): 50 s on 16 vCPUs (Intel Xeon).", "Together these used 12 vCPU-hours."]}}